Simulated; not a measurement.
{"property": "adsorption energy", "adsorbate": "SO2", "adsorbate_name": "sulfur dioxide", "adsorbate_formula": "O2S", "surface": "bare Ru(0001)", "series": ["Adsorption of SO2 on the close-packed faces of bare metals, changing the metal", "Adsorption of SO2 on the metals, nitrides and oxides that meet in selective deposition, changing the surface", "Adsorption of SO2 on Ru(0001), changing how the surface is ended"], "definition": "The energy of the slab with one adsorbate, less those of the relaxed clean slab and the free adsorbate, so that a negative one means binding. It has no zero-point, thermal or spin–orbit term.", "method": "Plane-wave PAW DFT, with a dipole correction and Gaussian smearing of 0.2 eV, extrapolated to none. r²SCAN+rVV10 relaxed the slabs at a cutoff of 570 eV with a shifted 2×2 mesh, and their energies are single points with a shifted 3×3 mesh. rev-vdW-DF2 and vdW-DF2 each relaxed the lowest structure and its references again, with no search of its own (so a looser form may be lower in it) and with the slab scaled to its own lattice, at 510 eV (570 for vdW-DF2). The free adsorbate is in a box, at Γ with 0.01 eV of smearing. The DFT code's cutoffs are the middle of a smooth edge, and its single points have its search for lower electronic states. The slab's runs have no spin.", "slab": "The slab was cut from the bulk crystal, with 4 atomic layers. The lowest 2 are held at the bulk's places. Its cell has 64 Ru, and one adsorbate on one side, which is 0.99 per nm².", "search": "The learned potential PET-MAD with D3 and another learned potential proposed poses from 208 starts and 24 further moves. DFT took a few steps in 10 trials, and went on to relax 4. The search was for the whole molecule, and didn't look for its reactions, whose products may lie much lower. Starts were put in contact, so a barrier may lie between the gas and a structure here.", "known_errors": "Against 16 measured energies of NH₃ and small organic molecules on Cu, Ag, Au and Pt, r²SCAN+rVV10 failed our check. It missed them by 0.22 eV on average (31% of their mean), always binding too strongly, and changes between like cases by 0.22 eV (42%). The other methods' errors in the energies were 11% in rev-vdW-DF2, 34% in vdW-DF2 and 55% in RPBE (4 cases). Against the RPA on its own structures, on Cu, Ru, Mo and TiN, r²SCAN+rVV10 bound molecules more strongly by 0.42 eV on average (44%, in 38 cases), and atoms and radicals by 0.45 eV (12%, in 17). rev-vdW-DF2 did so by 21% and 13%. In 70 random cases, two searches that were at least as thorough as this one differed by over 0.05 eV in five (by up to 1.2 eV, or about 50%), and in a sixth only one of them found a minimum with the molecule whole. So a lower structure is missed in a few per cent or more. In 25 cases, 1.3 to 2 times the area moved the energy by 0.02 eV on average (1%), and 0.19 at most. On ten metallic faces two more held layers moved CO's and O's energies by 0.06 eV on average (2%), and by 0.13 at most.", "adsorption_energy_eV": {"r²SCAN+rVV10": -2.51, "rev-vdW-DF2": -2.21, "vdW-DF2": -1.66}, "agreement": "The 3 functionals agree on the sign. They span 0.85 eV, or 34% of r²SCAN+rVV10's value.", "log10_of_the_desorption_rate_per_s": {"about": "Only an estimate, which takes the binding energy for the barrier. Its prefactor of 1e16 per second is assumed, and could be off by two or three powers of ten. Each 0.1 eV of error in the energy is about another, and r²SCAN+rVV10 mostly binds too strongly, so the true rate is probably higher, and may lie outside the range. A reaction may come first.", "150 °C": {"r²SCAN+rVV10": -14, "range_over_the_functionals": [-14, -4]}, "300 °C": {"r²SCAN+rVV10": -6, "range_over_the_functionals": [-6, 1]}}, "in_r²SCAN+rVV10": {"geometry": {"about": "A bond here is a distance within 0.4 Å of the sum of two covalent radii, or 0.3 Å with H.", "binding": "Its S is bonded to 1 Ru of the surface; 2 of its O are each bonded to 1 Ru of the surface.", "bonds_to_the_surface": {"adsorbate S (which had bonds to 2 O) to surface Ru": {"ang": [2.35], "bond_index_ICOBI": [0.55]}, "adsorbate O (which had bonds to 1 S) to surface Ru": {"ang": [2.08, 2.08], "bond_index_ICOBI": [0.39, 0.39]}}, "height_of_its_lowest_O_over_the_outermost_Ru_ang": 2.05, "its_most_changed_bonds_free_and_adsorbed_ang": {"S–O": [[1.437, 1.565], [1.437, 1.565]]}, "angles_free_and_adsorbed_deg": {"at its bonded S": [[119.1], [105.2]]}, "largest_move_in_the_slab_but_for_H_ang": {"Ru": 0.06}, "shortest_distance_to_its_periodic_images_ang": 8.3}, "parts_of_the_energy_eV": {"straining_the_slab": 0.1, "straining_the_adsorbate": 1.0, "joining_the_two_in_those_shapes": -3.61}, "rVV10's_term_within_the_whole_eV": -0.34, "bader_charges_e": {"net_on_the_adsorbate's_atoms": -0.8, "at_its_closest_bonds_before_and_after": {"adsorbate S (which had bonds to 2 O)": [2.46, 1.57], "adsorbate O (which had bonds to 1 S)": [-1.23, -1.18], "surface Ru": [-0.06, 0.0]}}, "dipole_of_the_free_adsorbate_debye": 1.56, "work_function_clean_and_covered_eV": [5.15, 5.33], "d_band_centre_of_the_clean_site_from_the_fermi_level_eV": {"Ru": -1.59}, "vibrations": {"about": "Harmonic and unscaled. The slab is fixed but for atoms bonded to the adsorbate (unless 6.5 or more times as heavy as their partner), so some modes are partly the slab's. The zero-point change is with all of it fixed. The adsorbed list has only modes with over 12% of their kinetic energy on the adsorbate. Modes against the surface are rough, and those under 100 cm⁻¹ aren't listed.", "free_per_cm": [1369, 1166, 519], "adsorbed_per_cm": [827, 776, 435, 425, 396, 302, 220, 216, 195, 150, 117], "change_of_zero_point_energy_on_adsorption_eV": 0.03}, "other_relaxed_structures": [{"binding": "Its S is bonded to 2 Ru of the surface; 1 of its O is bonded to 1 Ru of the surface.", "closest_bonds": ["adsorbate S (which had bonds to 2 O) to surface Ru, 2.29 Å", "adsorbate S (which had bonds to 2 O) to surface Ru, 2.29 Å"], "energy_from_the_same_zero_eV": -2.46}], "structure": {"about": "In Å, from the slab's nearest atom, with z along the outward normal.", "cell_ang": [[10.788, 0.0, 0.0], [-5.394, 9.343, 0.0], [0.0, 0.0, 23.0]], "adsorbate": ["O 0.27 -0.33 2.04", "S 0.47 -1.87 2.17", "O -0.97 -2.48 2.04"], "nearest_atoms_of_the_slab": ["Ru 0.00 0.00 0.00", "Ru -1.39 -2.40 0.00", "Ru 1.32 -2.36 0.04", "Ru -0.03 -4.73 -0.03", "Ru 2.69 -0.01 -0.03", "Ru -2.74 -4.72 -0.03", "Ru 1.33 2.33 -0.03", "Ru -2.76 -0.01 -0.03", "Ru -1.39 2.34 -0.02", "Ru -4.11 -2.36 -0.02"]}}, "as_the_other_functionals_relaxed_it": {"rev-vdW-DF2": {"lattice_longer_by_percent": 0.5, "bond_from_its_S_to_Ru_ang": 2.36}, "vdW-DF2": {"lattice_longer_by_percent": 3.6, "bond_from_its_S_to_Ru_ang": 2.46}}, "orbital_levels_from_the_vacuum_eV": {"about": "An empty level within 1.2 eV of the vacuum is left out.", "r²SCAN+rVV10": {"free_adsorbate": {"highest_filled": -8.32, "lowest_empty": -4.34}}}, "runs_below": "They are those on the slab with its adsorbate, and any that ran out of memory. The references' had like inputs, and are left out with their warnings. The first steps were stopped after six on purpose, which the DFT code can call a failure.", "run_times": ["relaxations with a learned potential, and not DFT (67 atoms): 18 s on one shared H100.", "search for poses with the learned potential PET-MAD-S 1.6.0 and D3 (67 atoms): 311 s on 16 vCPUs (Intel Xeon).", "r²SCAN+rVV10 first steps from several poses in the DFT code, 3 runs (67 atoms): 327 to 686 s each on 8 vCPUs (AMD EPYC).", "r²SCAN+rVV10 relaxation, 2 runs (67 atoms): 95 to 288 s each on 8 vCPUs (AMD EPYC, Intel Xeon).", "r²SCAN+rVV10 forces at displaced structures, for vibrations, in the DFT code (67 atoms): 1,502 s on 8 vCPUs (AMD EPYC).", "r²SCAN+rVV10 single point, 3 runs (67 atoms): 248 to 636 s each on 8 vCPUs (AMD EPYC, Intel Xeon).", "rev-vdW-DF2 relaxation (67 atoms): 74 s on 8 vCPUs (AMD EPYC).", "rev-vdW-DF2 single point (67 atoms): 76 s on 8 vCPUs (AMD EPYC).", "vdW-DF2 relaxation (67 atoms): 125 s on 8 vCPUs (AMD EPYC).", "vdW-DF2 single point (67 atoms): 99 s on 8 vCPUs (AMD EPYC)."]}